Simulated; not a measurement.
{"material": "amorphous SiO₂/largely crystalline HfO₂ with an oxide layer of 50% Li and 50% U", "family": "dipole layers between amorphous silica and largely crystalline hafnia", "design": {"dopant": "Li", "codopant": "U", "share": 50}, "added_cations_1e14_per_cm2": {"Li": 3.63, "U": 3.63}, "method": "Learned potentials made this structure. NEP89 quenched the two films, and PET-MAD relaxed them, and then, with every mass set to 25 u, melted the middle of the stack at 5000 K, held it at 3200 K for 4.5 ps, cooled it to 1400 K in 9 ps and then to 100 K, and relaxed it. r²SCAN at 500 eV (PAW, Γ point, dipole correction) then relaxed it for up to 12 steps, towards 0.12 eV/Å. Atoms tagged 0 stayed where the potentials put them, and those tagged 2 moved as one body. The undoped stacks' and crystalline oxides' values were calculated beforehand in the DFT code, with the same PAW files. A threshold shift is the vacuum step of a blank, which is the same stack with a layer of HfO₂, less this stack's.", "check_against_measurements": "This method missed its check: for six elements, differences between mean shifts were 0.32 V off, where 0.25 was allowed and predicting no change gives 0.44. That supports a large change's direction, and not its size. The other quantities are unchecked. No measured shift was compared for Li. No measured shift was compared for U.", "limits": "There is no silicon channel, gate metal or fixed charge, and the layer was put at the interface by hand. The potentials have no explicit long-range electrostatics. PET-MAD's energies favour large dipoles more than r²SCAN's do, so it probably exaggerates differences between layers. The slab's free faces can set its gap. The melt's height is fixed by an assumed volume for each oxide, which the added thickness mostly repeats.", "note": "This is one small glass. Its step scatters from glass to glass by 0.6 to 1.2 V, depending on the layer, so only the mean of many is a prediction. A state's shares are as the DFT code divides it among the atoms, and another division would give other shares.", "zero_of_the_shifts": "The blank only adds HfO₂ to HfO₂, which should shift nothing, yet its vacuum step lies 0.26 ± 0.05 V from that of the stack with no layer, for an unknown cause. So the zero of these shifts is unsure by about that much, and those from the blank were mostly more negative than the measured ones.", "threshold_shift_of_all_cells_V": {"mean": -0.603, "standard_error": 0.077, "cells": 122, "mean_from_the_stack_with_no_layer": -0.338}, "r2SCAN": {"vacuum_step_hafnia_less_silica_eV": -1.461, "slab_gap_eV": 1.874, "highest_filled_state_shares": {"O": 0.78, "Si": 0.0, "Hf": 0.02, "U": 0.19, "Li": 0.01}, "lowest_empty_state_shares": {"O": 0.11, "Si": 0.0, "Hf": 0.0, "U": 0.89, "Li": 0.0}, "threshold_shift_V": -0.316, "largest_force_left_eV_per_angstrom": 0.556, "dopants": {"Li": {"effective_coordination_number": 3.47, "oxygen_bond_angstrom": 1.952, "share_of_its_oxygens_on_Si": 0.62, "share_of_its_oxygens_on_Hf": 0.08}, "U": {"effective_coordination_number": 4.42, "oxygen_bond_angstrom": 2.018, "share_of_its_oxygens_on_Si": 0.06, "share_of_its_oxygens_on_Hf": 0.59}}, "Si_O_Si_bridges": 44, "oxygens_on_one_Si": 8, "O_O_bonds": 0}, "structure_from_the_learned_potentials": {"cell_angstrom": [10.5, 10.5, 29.0], "elements": "O O Si O Si Si Si O O O O Si O O O O O O O Si O Si O Si O Si Si O O Si O Si O O O O O Si O O Si O Si Si O O Si O O O O Si Si O O O Si O Si O O O O O O O O Si O Si Si O O O O O Hf O O Hf Hf Hf O O Hf O O O O O Hf O O Hf Hf Hf Hf O O O O O Hf O Hf O O O Hf O O O O O O O Hf Hf Hf Hf Hf O Hf Hf O O O O O O Hf O O Hf O O O Hf O O Hf O O O O U U O O U O O O Li O Li O Li O O Li O O O O U", "tags": "1010111001001001011010101001001001000011101110100000010011100111011000101121211111112112222112121211112112212112222211111121211111112111122111111111111111111111111111", "positions_angstrom": [[3.932, 1.334, 12.333], [4.858, 1.587, 7.517], [4.981, 6.819, 9.451], [4.294, 5.002, 6.596], [0.119, 2.436, 11.863], [5.273, 2.236, 12.672], [1.106, 1.605, 14.511], [9.667, 4.363, 6.0], [8.791, 8.791, 8.143], [3.553, 1.126, 9.793], [9.619, 6.216, 7.663], [8.195, 3.984, 6.621], [5.225, 3.507, 11.625], [8.882, 0.385, 5.049], [7.023, 5.058, 6.265], [9.931, 3.392, 10.694], [2.601, 3.229, 5.784], [5.686, 7.489, 15.23], [7.719, 2.049, 10.284], [2.325, 1.642, 5.885], [8.125, 9.682, 11.249], [7.65, 1.052, 5.894], [9.569, 1.209, 12.015], [9.894, 7.629, 8.4], [1.579, 2.091, 11.247], [5.708, 5.776, 6.852], [1.197, 8.036, 6.124], [8.342, 5.316, 13.356], [0.794, 8.129, 7.721], [0.125, 5.529, 6.57], [4.243, 5.724, 10.45], [8.999, 10.402, 8.149], [2.305, 1.253, 7.488], [9.867, 8.082, 14.956], [0.942, 1.291, 5.142], [7.701, 0.554, 7.446], [5.988, 5.991, 8.44], [3.509, 1.893, 8.395], [8.248, 7.161, 11.47], [5.432, 8.116, 10.21], [1.382, 9.494, 12.62], [0.524, 9.231, 5.271], [2.809, 1.045, 11.233], [4.786, 5.071, 11.852], [2.178, 10.187, 18.202], [8.339, 3.732, 8.218], [9.247, 8.395, 11.242], [3.242, 3.494, 8.404], [4.696, 9.592, 6.961], [5.389, 7.23, 6.191], [7.774, 2.646, 5.842], [4.857, 0.524, 6.259], [4.173, 8.086, 6.868], [7.781, 4.726, 10.652], [3.883, 7.493, 8.362], [3.593, 0.827, 5.276], [8.452, 3.479, 9.884], [9.708, 5.632, 15.614], [7.706, 5.697, 11.96], [1.544, 5.079, 7.23], [6.196, 0.616, 5.361], [5.076, 9.081, 12.902], [0.367, 2.774, 13.488], [10.112, 7.783, 9.99], [0.556, 6.672, 5.503], [9.471, 0.423, 9.573], [10.427, 8.896, 12.226], [10.387, 0.167, 5.629], [2.803, 8.039, 6.008], [2.924, 4.26, 6.999], [8.548, 0.752, 10.869], [10.269, 0.291, 7.239], [4.929, 2.826, 20.833], [8.414, 1.059, 21.193], [6.005, 4.54, 22.128], [2.577, 8.086, 19.593], [1.73, 6.286, 23.104], [4.918, 6.351, 20.767], [2.226, 8.41, 13.427], [1.119, 6.435, 19.481], [5.513, 5.796, 17.822], [3.084, 1.17, 17.108], [0.916, 8.464, 16.742], [8.346, 7.967, 21.188], [9.415, 1.038, 22.882], [6.93, 2.045, 19.563], [0.223, 1.029, 19.986], [6.003, 1.04, 22.135], [8.201, 2.788, 23.229], [3.06, 8.038, 23.066], [6.893, 6.292, 21.509], [8.096, 0.781, 17.103], [7.266, 5.902, 16.53], [1.73, 9.784, 23.108], [3.97, 8.055, 21.21], [6.894, 2.789, 21.51], [0.976, 2.807, 19.521], [8.199, 6.282, 23.225], [7.503, 9.735, 19.567], [9.483, 2.876, 18.688], [3.098, 7.356, 15.655], [4.94, 2.023, 16.817], [9.417, 4.538, 22.869], [2.488, 2.262, 15.123], [9.528, 9.87, 16.19], [3.056, 1.036, 23.055], [10.479, 2.78, 22.166], [2.42, 6.134, 21.193], [6.894, 9.79, 21.513], [8.338, 4.488, 21.024], [4.316, 4.539, 19.055], [8.199, 9.784, 23.235], [10.478, 6.286, 22.169], [10.477, 9.784, 22.178], [6.003, 8.04, 22.136], [0.69, 4.533, 23.942], [4.022, 4.603, 21.226], [4.032, 1.011, 21.197], [3.018, 8.347, 17.537], [8.675, 4.713, 18.982], [5.303, 2.785, 18.642], [0.008, 8.034, 19.943], [9.416, 8.038, 22.878], [8.613, 8.086, 18.962], [3.058, 4.54, 23.054], [9.72, 6.305, 18.345], [3.944, 1.298, 19.095], [2.426, 9.979, 21.24], [4.778, 7.605, 18.039], [7.657, 8.146, 13.692], [3.585, 4.107, 14.877], [4.912, 9.755, 20.721], [0.69, 1.038, 23.951], [8.672, 0.975, 19.045], [4.564, 4.913, 16.319], [0.384, 4.646, 19.902], [5.853, 10.412, 15.14], [1.729, 2.785, 23.102], [0.689, 8.032, 23.95], [9.828, 9.845, 18.354], [1.027, 9.732, 19.713], [6.607, 1.353, 12.81], [8.214, 8.364, 16.946], [2.417, 2.824, 21.125], [1.374, 0.386, 13.446], [7.862, 7.005, 15.131], [0.85, 6.712, 15.778], [1.941, 2.635, 17.87], [3.826, 5.159, 13.15], [6.901, 1.442, 15.309], [5.066, 2.853, 14.166], [2.243, 9.986, 11.266], [8.445, 0.102, 14.669], [7.219, 10.014, 13.264], [3.536, 9.839, 16.144], [3.437, 8.939, 9.828], [1.745, 5.096, 15.077], [9.277, 4.102, 14.454], [7.281, 6.452, 19.416], [6.11, 5.99, 12.199], [6.325, 8.091, 11.751], [7.894, 2.95, 15.275], [1.99, 6.366, 17.724], [0.391, 0.915, 15.772], [6.838, 4.18, 18.268], [4.192, 8.456, 14.411]]}, "structure_after_r2SCAN": {"cell_angstrom": [10.5, 10.5, 29.0], "elements": "O O Si O Si Si Si O O O O Si O O O O O O O Si O Si O Si O Si Si O O Si O Si O O O O O Si O O Si O Si Si O O Si O O O O Si Si O O O Si O Si O O O O O O O O Si O Si Si O O O O O Hf O O Hf Hf Hf O O Hf O O O O O Hf O O Hf Hf Hf Hf O O O O O Hf O Hf O O O Hf O O O O O O O Hf Hf Hf Hf Hf O Hf Hf O O O O O O Hf O O Hf O O O Hf O O Hf O O O O U U O O U O O O Li O Li O Li O O Li O O O O U", "tags": "1010111001001001011010101001001001000011101110100000010011100111011000101121211111112112222112121211112112212112222211111121211111112111122111111111111111111111111111", "positions_angstrom": [[3.794, 1.326, 12.382], [4.858, 1.587, 7.517], [4.944, 6.824, 9.423], [4.294, 5.002, 6.596], [-0.012, 2.509, 11.849], [5.106, 2.292, 12.65], [0.852, 1.746, 14.504], [9.667, 4.363, 6.0], [8.791, 8.791, 8.143], [3.489, 1.194, 9.84], [9.619, 6.216, 7.663], [8.195, 3.984, 6.621], [5.083, 3.479, 11.532], [8.882, 0.385, 5.049], [7.023, 5.058, 6.265], [9.843, 3.447, 10.67], [2.601, 3.229, 5.784], [5.402, 7.732, 15.318], [7.654, 2.066, 10.234], [2.325, 1.642, 5.885], [8.026, 9.743, 11.156], [7.65, 1.052, 5.894], [9.465, 1.256, 11.986], [9.894, 7.629, 8.4], [1.469, 2.16, 11.29], [5.708, 5.776, 6.852], [1.197, 8.036, 6.124], [8.24, 5.421, 13.366], [0.794, 8.129, 7.721], [0.125, 5.529, 6.57], [4.172, 5.708, 10.368], [8.999, 10.402, 8.149], [2.305, 1.253, 7.488], [9.473, 8.334, 14.828], [0.942, 1.291, 5.142], [7.701, 0.554, 7.446], [5.988, 5.991, 8.44], [3.509, 1.893, 8.395], [8.102, 7.209, 11.488], [5.439, 8.023, 10.316], [1.171, 9.584, 12.67], [0.524, 9.231, 5.271], [2.681, 1.102, 11.238], [4.657, 5.047, 11.766], [1.744, 10.392, 18.145], [8.339, 3.732, 8.218], [9.109, 8.418, 11.19], [3.242, 3.494, 8.404], [4.696, 9.592, 6.961], [5.389, 7.23, 6.191], [7.774, 2.646, 5.842], [4.857, 0.524, 6.259], [4.173, 8.086, 6.868], [7.691, 4.742, 10.653], [3.883, 7.493, 8.362], [3.593, 0.827, 5.276], [8.375, 3.513, 9.865], [9.596, 5.967, 15.6], [7.596, 5.722, 11.953], [1.544, 5.079, 7.23], [6.196, 0.616, 5.361], [4.629, 8.88, 12.795], [0.151, 2.888, 13.466], [10.014, 7.742, 10.004], [0.556, 6.672, 5.503], [9.494, 0.457, 9.556], [10.256, 8.974, 12.187], [10.387, 0.167, 5.629], [2.803, 8.039, 6.008], [2.924, 4.26, 6.999], [8.509, 0.786, 10.788], [10.269, 0.291, 7.239], [4.468, 3.109, 20.762], [7.947, 1.329, 21.143], [5.536, 4.814, 22.075], [2.109, 8.326, 19.584], [1.261, 6.561, 23.052], [4.443, 6.63, 20.769], [1.931, 8.5, 13.561], [0.626, 6.702, 19.445], [5.171, 6.074, 17.692], [2.605, 1.459, 17.136], [0.63, 8.809, 16.451], [7.866, 8.223, 21.128], [8.946, 1.312, 22.829], [6.472, 2.288, 19.506], [-0.245, 1.287, 19.947], [5.534, 1.314, 22.082], [7.732, 3.062, 23.176], [2.591, 8.312, 23.013], [6.424, 6.566, 21.456], [7.725, 1.015, 17.043], [7.058, 6.087, 16.542], [1.261, 10.058, 23.055], [3.518, 8.338, 21.182], [6.425, 3.063, 21.457], [0.494, 3.081, 19.501], [7.73, 6.556, 23.172], [7.065, 10.005, 19.515], [9.018, 3.134, 18.653], [2.866, 7.565, 15.706], [4.466, 2.27, 16.793], [8.948, 4.812, 22.817], [2.225, 2.434, 15.085], [9.281, 10.043, 16.166], [2.587, 1.31, 23.003], [10.01, 3.054, 22.113], [1.937, 6.381, 21.144], [6.425, 10.064, 21.46], [7.862, 4.756, 20.965], [3.928, 4.864, 18.966], [7.73, 10.058, 23.182], [10.009, 6.56, 22.116], [10.008, 10.058, 22.125], [5.534, 8.314, 22.084], [0.221, 4.807, 23.889], [3.556, 4.884, 21.172], [3.571, 1.294, 21.158], [2.598, 8.53, 17.575], [8.199, 4.97, 18.927], [4.852, 3.07, 18.59], [-0.44, 8.324, 19.962], [8.946, 8.312, 22.825], [8.176, 8.339, 18.947], [2.589, 4.814, 23.001], [9.238, 6.592, 18.409], [3.45, 1.576, 19.067], [1.979, 10.251, 21.197], [4.367, 7.845, 18.06], [7.25, 8.289, 13.62], [3.356, 4.234, 14.77], [4.455, 10.035, 20.666], [0.221, 1.312, 23.898], [8.228, 1.23, 19.009], [4.291, 5.131, 16.183], [-0.087, 4.907, 19.879], [5.544, 10.584, 15.056], [1.26, 3.059, 23.05], [0.22, 8.306, 23.897], [9.422, 10.068, 18.306], [0.588, 10.002, 19.682], [6.448, 1.438, 12.831], [7.875, 8.598, 16.867], [1.95, 3.088, 21.072], [1.122, 0.469, 13.521], [7.608, 7.219, 15.108], [0.73, 7.036, 15.447], [1.465, 2.907, 17.851], [3.61, 5.113, 12.987], [6.653, 1.624, 15.25], [4.874, 2.967, 14.12], [2.122, 10.058, 11.382], [8.218, 0.318, 14.645], [7.311, 10.178, 13.125], [3.231, 10.055, 16.157], [4.01, 9.001, 10.935], [1.563, 5.355, 14.831], [9.143, 4.292, 14.516], [6.782, 6.714, 19.345], [5.986, 5.915, 12.214], [6.163, 7.924, 11.958], [7.679, 3.13, 15.208], [1.45, 6.722, 17.649], [0.15, 1.147, 15.818], [6.394, 4.408, 18.2], [4.01, 8.963, 14.587]]}, "run_times": ["melt and quench of 2 cells with the learned potential PET-MAD, 64 runs (166 atoms): 2,204 to 5,526 s each on 4 vCPUs (AMD EPYC, Intel Xeon).", "r²SCAN relaxation, 127 runs (166 atoms): 460 to 5,782 s each on 16 vCPUs (AMD EPYC, Intel Xeon).", "HSE06 single point, 4 runs (166 atoms): 668 to 1,312 s each on 16 vCPUs (AMD EPYC, Intel Xeon)."]}